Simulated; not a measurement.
{"formula": "NaSi", "space_group": "C2/c", "property": "point defect", "of": {"defect": "Ge on Si's site", "site": ["Si", "8f", 0.0644, 0.1973, 0.6912]}, "method": {"name": "HSE06 supercell at one k-point, with the atoms held where r²SCAN left them after a search in PBEsol, and corrected for its size", "program": "VASP 6.6.1, with our DFT code for the band gap and the permittivities, and pydefect 0.10.1 for the correction"}, "notes": ["An electron that might trap itself beside it wasn't sought. Only the nearest neighbours are listed, so longer bonds may be left out.", "The remaining notes are on the crystal's structure and ground state.", "The gap in r²SCAN is typically 20 to 30% too narrow, by our tests."], "values": {"host_band_gap_eV": 1.68, "stable_charges": [0], "transition_levels": []}, "structure": {"cell": {"a": 12.096, "b": 6.43, "c": 11.062, "beta": 118.26}, "sites": [["Na", "8f", 0.1348, 0.0907, 0.4563], ["Na", "8f", 0.1455, 0.3358, 0.1439], ["Si", "8f", 0.0644, 0.1973, 0.6912], ["Si", "8f", 0.0951, 0.4557, 0.8583]], "relaxed_in": "r²SCAN", "starting_structure": "a measured one from the Crystallography Open Database"}, "ground_state": {"method": "r²SCAN", "program": "our DFT code", "energy_above_hull_meV_per_atom": 0, "magnetic_order": "none"}, "notes_on_the_results": {"notes": ["Charges from +2 to −2 were calculated, in a supercell of 48 atoms whose images lie 11.1 Å apart. There, at one mean-value k-point, away from Γ, VASP relaxed 19 defect structures with PBEsol, and then, with r²SCAN, the best at each charge that the defect held. A relaxation stops, often at its first step in the second functional, once it is predicted to gain under 4 meV more in the first or 8 meV in the second, and that gain is counted. One that runs out of steps may have up to 50 meV left. The size correction (after Kumagai and Oba) uses a static permittivity of 12.3 to 16.2 by axis. Of two sites it is on the one that is lowest at a charge of 0, by 0.03 eV in PBEsol. Its other charges were started only there, and on another site its levels may differ.", "VASP then ran HSE06 on two of the defect's structures and on the perfect cell, with the atoms held. Those are the states that were stable in r²SCAN or might become so, and the hybrid hasn't tested any other charge. The valence-band top is the perfect cell's highest level, moved by r²SCAN's step from its k-point to the true top, and the gap of 1.7 eV is HSE06's by our DFT code.", "The defect is neutral at every Fermi level, with no level found in the gap. No positive state was found to be stable in the gap (though the crossing (+1/0) lies only 0.16 eV inside the valence band). No negative state was found to be stable in the gap.", "Counting from the valence-band top, the study from r²SCAN's energies, in the same gap, has no level in the gap.", "At a charge of 0, it has 3 Si at 2.46 to 2.54 Å and 1 Na at 2.86 Å, where Si had 3 Si at 2.38 to 2.46 Å and 1 Na at 2.86 Å."], "on_the_method": {"known_error": "This sort of defect wasn't checked systematically, but donors' levels deeper than 0.1 eV were 0.3 eV from measured ones on average, and anion vacancies' 0.5 eV."}}, "run_times": {"this_property": ["Our DFT code, r²SCAN single point (16 atoms, 24 k-points): 5 s on 4 vCPUs (AMD EPYC).", "Our DFT code, HSE06 single point with band energies (16 atoms, 60 k-points, bands at 4 k-points): 2.6 min on 32 vCPUs (Intel Xeon).", "Our DFT code, r²SCAN single point with band energies (16 atoms, 60 k-points, bands at 4 k-points): 8 s on 4 vCPUs (AMD EPYC 9R45).", "Our DFT code, r²SCAN DFPT Γ-point phonons, permittivity and Born charges with their ground state (16 atoms, 48 k-points, further k-points of its own for the field's response): 78 s on 16 vCPUs (AMD EPYC).", "pydefect, finite-size charge corrections, 18 runs: 2 to 3 s each on 4 vCPUs (AMD EPYC), summing to 48 s.", "Its runs, timed or not, include those on the perfect crystal, and the semilocal search for the defect's structures."]}}